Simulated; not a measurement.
{"material": "amorphous SiO₂/largely crystalline HfO₂ with an oxide layer of 50% C and 50% Sr", "family": "dipole layers between amorphous silica and largely crystalline hafnia", "design": {"dopant": "C", "codopant": "Sr", "share": 50}, "added_cations_1e14_per_cm2": {"C": 3.63, "Sr": 3.63}, "method": "Learned potentials made this structure. NEP89 quenched the two films, and PET-MAD relaxed them, and then, with every mass set to 25 u, melted the middle of the stack at 5000 K, held it at 3200 K for 4.5 ps, cooled it to 1400 K in 9 ps and then to 100 K, and relaxed it. r²SCAN at 500 eV (PAW, Γ point, dipole correction) then relaxed it for up to 12 steps, towards 0.12 eV/Å. Atoms tagged 0 stayed where the potentials put them, and those tagged 2 moved as one body. The undoped stacks' and crystalline oxides' values were calculated beforehand in the DFT code, with the same PAW files. A threshold shift is the vacuum step of a blank, which is the same stack with a layer of HfO₂, less this stack's. In trials with C alone, no chain of bonds joined the silica to the hafnia in 12 of 16 cells. The shift of such a cell is that of two separate faces with the oxide between them, and not of a bonded gate stack. About half of the carbon was free CO₂.", "check_against_measurements": "This method missed its check: for six elements, differences between mean shifts were 0.32 V off, where 0.25 was allowed and predicting no change gives 0.44. That supports a large change's direction, and not its size. The other quantities are unchecked. No measured shift was compared for C. Measured with Sr alone, in other stacks: the most negative of five caps of unknown dose (Kirsch et al., Applied Physics Letters, 2008), whose shifts were 0.25 to 0.6 V in size (Sivasubramani et al., VLSI Symposium 2007).", "limits": "There is no silicon channel, gate metal or fixed charge, and the layer was put at the interface by hand. The potentials have no explicit long-range electrostatics. PET-MAD's energies favour large dipoles more than r²SCAN's do, so it probably exaggerates differences between layers. The slab's free faces can set its gap. The melt's height is fixed by an assumed volume for each oxide, which the added thickness mostly repeats.", "note": "This is one small glass. Its step scatters from glass to glass by 0.6 to 1.2 V, depending on the layer, so only the mean of many is a prediction. A state's shares are as the DFT code divides it among the atoms, and another division would give other shares.", "zero_of_the_shifts": "The blank only adds HfO₂ to HfO₂, which should shift nothing, yet its vacuum step lies 0.26 ± 0.05 V from that of the stack with no layer, for an unknown cause. So the zero of these shifts is unsure by about that much, and those from the blank were mostly more negative than the measured ones.", "threshold_shift_of_all_cells_V": {"mean": -0.908, "standard_error": 0.102, "cells": 125, "mean_from_the_stack_with_no_layer": -0.639}, "r2SCAN": {"vacuum_step_hafnia_less_silica_eV": 0.24, "slab_gap_eV": 3.756, "highest_filled_state_shares": {"Si": 0.0, "O": 0.96, "Hf": 0.01, "C": 0.02, "Sr": 0.01}, "lowest_empty_state_shares": {"Si": 0.26, "O": 0.72, "Hf": 0.0, "C": 0.0, "Sr": 0.01}, "threshold_shift_V": -1.636, "largest_force_left_eV_per_angstrom": 0.42, "dopants": {"C": {"effective_coordination_number": 2.94, "oxygen_bond_angstrom": 1.29, "share_of_its_oxygens_on_Si": 0.0, "share_of_its_oxygens_on_Hf": 0.42}, "Sr": {"effective_coordination_number": 6.13, "oxygen_bond_angstrom": 2.656, "share_of_its_oxygens_on_Si": 0.09, "share_of_its_oxygens_on_Hf": 0.59}}, "Si_O_Si_bridges": 48, "oxygens_on_one_Si": 0, "O_O_bonds": 0}, "structure_from_the_learned_potentials": {"cell_angstrom": [10.5, 10.5, 30.0], "elements": "Si O O Si O O O O O O O O O O Si O O O O Si O Si O Si O O O Si O O Si O Si Si O O O O O Si O O Si Si Si Si Si O O O O O O Si Si O O O Si Si Si Si O O O O O O Si Si O O O O Hf O O Hf Hf O O Hf O O O O O Hf Hf O O Hf Hf O O Hf O O O O O Hf O O O Hf Hf Hf O O Hf O O O Hf O O O O O O O O Hf O Hf Hf Hf Hf O O O O O O O O Hf Hf Hf Hf O O O O O C Sr O O C C C O O O Sr O Sr O O O Sr O", "tags": "10011111001101001000000010101101100110010001010000011001001111001111100122122122222111111222112121112121222112121222112211221121211122121222111111111111111111111111", "positions_angstrom": [[5.38, 5.216, 10.068], [6.033, 1.217, 6.473], [3.886, 8.082, 8.789], [3.223, 4.328, 11.974], [1.318, 1.144, 12.17], [0.222, 6.638, 11.945], [10.289, 0.396, 10.001], [6.775, 4.551, 10.622], [4.447, 2.524, 8.199], [1.002, 2.716, 5.436], [3.38, 2.836, 12.604], [7.58, 2.186, 11.423], [8.086, 0.843, 8.159], [1.32, 7.853, 9.813], [3.244, 1.565, 8.729], [6.092, 9.52, 8.005], [1.598, 4.469, 11.838], [9.304, 9.105, 8.208], [6.905, 5.936, 6.201], [1.547, 9.244, 6.04], [5.449, 5.414, 8.452], [9.769, 4.477, 8.669], [0.288, 3.91, 7.568], [2.596, 6.413, 6.163], [6.523, 0.01, 12.576], [10.462, 9.365, 5.761], [7.912, 10.147, 10.414], [6.982, 0.121, 7.175], [3.856, 5.581, 12.863], [4.054, 4.374, 10.557], [2.14, 1.703, 6.051], [9.27, 4.322, 11.801], [4.216, 7.031, 12.134], [4.805, 9.402, 8.976], [7.857, 9.764, 6.107], [8.849, 3.369, 9.426], [2.74, 7.644, 11.883], [8.753, 5.523, 7.978], [1.642, 5.239, 5.565], [2.885, 1.474, 11.869], [5.622, 3.816, 6.3], [9.032, 7.354, 6.144], [8.516, 5.862, 6.414], [7.79, 0.598, 11.736], [4.952, 2.414, 6.649], [0.117, 0.2, 11.618], [9.152, 8.893, 6.572], [4.192, 6.049, 6.143], [2.104, 0.169, 5.499], [2.278, 7.878, 5.458], [9.487, 4.816, 5.553], [2.904, 1.774, 10.276], [0.571, 9.189, 11.939], [5.515, 5.344, 6.816], [2.284, 7.912, 8.54], [5.217, 9.526, 10.522], [2.138, 6.531, 7.718], [2.01, 1.713, 7.687], [8.953, 10.379, 9.173], [1.207, 7.817, 11.414], [0.169, 5.108, 11.392], [8.091, 3.616, 10.845], [3.814, 0.082, 8.567], [1.738, 9.137, 7.643], [0.172, 5.198, 9.786], [9.252, 0.502, 12.465], [5.158, 6.639, 10.858], [3.848, 0.255, 12.37], [5.135, 9.78, 12.108], [0.465, 4.179, 5.978], [3.65, 2.209, 5.701], [4.979, 8.31, 12.85], [7.323, 10.065, 24.498], [2.076, 3.054, 24.515], [7.636, 8.297, 20.432], [2.076, 10.058, 24.503], [4.519, 6.551, 24.564], [2.369, 8.321, 20.46], [5.948, 3.054, 23.024], [9.763, 3.058, 24.561], [7.323, 3.061, 24.491], [0.703, 10.059, 23.031], [9.765, 6.561, 24.555], [9.066, 1.376, 18.914], [8.756, 6.548, 20.584], [4.984, 9.521, 17.005], [0.982, 3.071, 20.895], [5.029, 3.059, 19.121], [7.624, 4.807, 20.404], [2.075, 6.561, 24.514], [4.519, 3.049, 24.559], [0.705, 3.06, 23.04], [2.398, 4.818, 20.397], [3.745, 1.24, 18.729], [10.088, 4.809, 22.746], [4.968, 10.065, 19.211], [2.112, 8.306, 22.551], [0.972, 10.1, 20.853], [6.226, 10.018, 20.873], [3.808, 8.329, 19.052], [7.36, 8.308, 22.546], [10.21, 3.052, 19.324], [10.086, 8.31, 22.74], [1.073, 4.768, 18.846], [2.115, 4.811, 22.558], [8.618, 8.309, 24.128], [3.367, 1.301, 24.136], [7.635, 1.302, 20.433], [3.512, 3.071, 20.531], [7.361, 4.816, 22.542], [2.404, 1.312, 20.407], [4.518, 10.051, 24.562], [9.056, 4.706, 18.821], [9.764, 10.059, 24.554], [8.614, 1.309, 24.125], [7.358, 1.31, 22.54], [8.763, 3.07, 20.745], [6.214, 6.573, 20.872], [10.087, 1.312, 22.741], [4.832, 1.302, 22.74], [3.51, 10.117, 20.693], [3.75, 4.897, 18.708], [4.837, 4.805, 22.749], [3.367, 8.301, 24.137], [6.228, 3.072, 20.837], [4.956, 6.586, 19.204], [8.615, 4.809, 24.128], [10.227, 6.582, 19.149], [5.949, 10.055, 23.029], [8.329, 0.395, 16.209], [6.257, 1.281, 18.977], [0.969, 6.514, 20.839], [2.111, 1.314, 22.552], [4.835, 8.303, 22.746], [10.312, 10.213, 16.999], [7.325, 6.56, 24.507], [1.077, 1.353, 18.869], [0.706, 6.56, 23.037], [5.954, 6.555, 23.034], [3.37, 4.802, 24.142], [10.216, 10.046, 19.176], [3.511, 6.515, 20.676], [0.996, 8.316, 18.981], [5.476, 2.992, 17.075], [3.031, 8.733, 16.284], [4.642, 7.27, 16.871], [9.548, 0.655, 16.457], [2.316, 5.35, 16.703], [8.403, 6.114, 16.179], [8.986, 8.324, 18.777], [4.827, 3.169, 15.934], [9.626, 5.771, 16.322], [4.181, 8.494, 16.714], [8.757, 10.043, 20.627], [10.073, 1.791, 16.211], [6.256, 4.847, 18.928], [2.281, 0.806, 16.703], [5.533, 3.346, 14.918], [7.896, 3.287, 16.133], [10.092, 4.684, 15.862], [6.333, 8.272, 18.905], [3.526, 3.143, 15.978], [7.478, 8.486, 16.743], [10.446, 6.558, 17.001]]}, "structure_after_r2SCAN": {"cell_angstrom": [10.5, 10.5, 30.0], "elements": "Si O O Si O O O O O O O O O O Si O O O O Si O Si O Si O O O Si O O Si O Si Si O O O O O Si O O Si Si Si Si Si O O O O O O Si Si O O O Si Si Si Si O O O O O O Si Si O O O O Hf O O Hf Hf O O Hf O O O O O Hf Hf O O Hf Hf O O Hf O O O O O Hf O O O Hf Hf Hf O O Hf O O O Hf O O O O O O O O Hf O Hf Hf Hf Hf O O O O O O O O Hf Hf Hf Hf O O O O O C Sr O O C C C O O O Sr O Sr O O O Sr O", "tags": "10011111001101001000000010101101100110010001010000011001001111001111100122122122222111111222112121112121222112121222112211221121211122121222111111111111111111111111", "positions_angstrom": [[5.46, 5.177, 10.058], [6.033, 1.217, 6.473], [3.886, 8.082, 8.789], [3.282, 4.333, 11.966], [1.283, 1.188, 12.145], [0.265, 6.643, 11.893], [10.27, 0.378, 10.021], [6.858, 4.531, 10.576], [4.447, 2.524, 8.199], [1.002, 2.716, 5.436], [3.407, 2.829, 12.64], [7.667, 2.18, 11.455], [8.086, 0.843, 8.159], [1.284, 7.894, 9.782], [3.244, 1.565, 8.729], [6.092, 9.52, 8.005], [1.683, 4.458, 11.73], [9.304, 9.105, 8.208], [6.905, 5.936, 6.201], [1.547, 9.244, 6.04], [5.449, 5.414, 8.452], [9.769, 4.477, 8.669], [0.288, 3.91, 7.568], [2.596, 6.413, 6.163], [6.489, 0.047, 12.556], [10.462, 9.365, 5.761], [7.887, 10.151, 10.399], [6.982, 0.121, 7.175], [3.908, 5.634, 12.787], [4.159, 4.318, 10.581], [2.14, 1.703, 6.051], [9.371, 4.313, 11.815], [4.268, 7.041, 11.984], [4.805, 9.402, 8.976], [7.857, 9.764, 6.107], [8.904, 3.35, 9.454], [2.793, 7.645, 11.748], [8.753, 5.523, 7.978], [1.642, 5.239, 5.565], [2.855, 1.486, 11.858], [5.622, 3.816, 6.3], [9.032, 7.354, 6.144], [8.516, 5.862, 6.414], [7.785, 0.583, 11.736], [4.952, 2.414, 6.649], [0.117, 0.18, 11.629], [9.152, 8.893, 6.572], [4.192, 6.049, 6.143], [2.104, 0.169, 5.499], [2.278, 7.878, 5.458], [9.487, 4.816, 5.553], [2.9, 1.801, 10.274], [0.649, 9.198, 11.966], [5.515, 5.344, 6.816], [2.284, 7.912, 8.54], [5.196, 9.56, 10.521], [2.138, 6.531, 7.718], [2.01, 1.713, 7.687], [8.943, 10.374, 9.175], [1.236, 7.824, 11.385], [0.246, 5.116, 11.358], [8.164, 3.616, 10.886], [3.814, 0.082, 8.567], [1.738, 9.137, 7.643], [0.188, 5.219, 9.755], [9.228, 0.354, 12.489], [5.234, 6.636, 10.755], [3.816, 0.271, 12.361], [5.11, 9.787, 12.118], [0.465, 4.179, 5.978], [3.65, 2.209, 5.701], [4.999, 8.275, 12.755], [9.265, 11.26, 23.233], [4.017, 4.249, 23.25], [9.583, 9.486, 19.169], [4.018, 11.254, 23.238], [6.461, 7.746, 23.299], [4.322, 9.511, 19.208], [7.89, 4.249, 21.759], [11.705, 4.253, 23.296], [9.265, 4.256, 23.226], [2.645, 11.254, 21.767], [11.706, 7.756, 23.29], [10.997, 2.536, 17.733], [10.707, 7.717, 19.28], [6.935, 10.614, 15.742], [2.918, 4.275, 19.618], [6.928, 4.223, 17.86], [9.556, 5.989, 19.111], [4.017, 7.756, 23.249], [6.461, 4.244, 23.294], [2.647, 4.255, 21.776], [4.334, 6.002, 19.141], [5.678, 2.421, 17.477], [12.03, 6.004, 21.481], [6.912, 11.247, 17.957], [4.053, 9.502, 21.287], [2.923, 11.292, 19.603], [8.171, 11.21, 19.611], [5.762, 9.516, 17.811], [9.302, 9.503, 21.282], [12.135, 4.231, 18.038], [12.028, 9.505, 21.475], [2.983, 6.01, 17.6], [4.056, 6.006, 21.294], [10.56, 9.504, 22.864], [5.309, 2.496, 22.872], [9.562, 2.492, 19.185], [5.452, 4.249, 19.292], [9.303, 6.012, 21.278], [4.346, 2.498, 19.163], [6.46, 11.246, 23.297], [10.948, 5.839, 17.478], [11.706, 11.254, 23.29], [10.556, 2.504, 22.861], [9.3, 2.505, 21.275], [10.704, 4.285, 19.476], [8.167, 7.737, 19.582], [12.029, 2.507, 21.477], [6.774, 2.497, 21.475], [5.466, 11.309, 19.444], [5.695, 6.05, 17.48], [6.779, 6.0, 21.484], [5.309, 9.496, 22.872], [8.161, 4.279, 19.556], [6.899, 7.761, 17.921], [10.557, 6.004, 22.864], [12.195, 7.807, 17.891], [7.891, 11.25, 21.764], [10.19, 1.873, 15.024], [8.194, 2.471, 17.709], [2.915, 7.733, 19.584], [4.053, 2.509, 21.287], [6.777, 9.498, 21.481], [12.148, 11.568, 15.746], [9.267, 7.755, 23.243], [3.012, 2.538, 17.638], [2.648, 7.755, 21.772], [7.896, 7.75, 21.769], [5.312, 5.997, 22.877], [12.152, 11.253, 17.951], [5.452, 7.698, 19.4], [2.952, 9.52, 17.719], [7.311, 4.126, 15.758], [4.983, 9.787, 15.069], [6.576, 8.358, 15.721], [11.392, 2.097, 15.339], [4.226, 6.66, 15.48], [10.339, 7.446, 14.961], [10.947, 9.551, 17.532], [6.518, 4.472, 14.763], [11.579, 7.106, 15.038], [6.134, 9.592, 15.511], [10.702, 11.225, 19.409], [11.922, 3.275, 15.288], [8.22, 6.004, 17.571], [4.137, 2.116, 15.498], [7.039, 4.938, 13.728], [9.678, 4.904, 15.276], [12.033, 6.052, 14.514], [8.296, 9.489, 17.639], [5.238, 4.314, 14.951], [9.538, 9.878, 15.511], [12.405, 7.863, 15.736]]}, "run_times": ["melt and quench of 2 cells with the learned potential PET-MAD, 64 runs (164 atoms): 3,120 to 6,365 s each on 4 vCPUs (AMD EPYC, Intel Xeon).", "r²SCAN relaxation, 126 runs (164 atoms): 110 to 1,113 s each on 16 vCPUs (AMD EPYC, Intel Xeon).", "HSE06 single point, 4 runs (164 atoms): 417 to 576 s each on 16 vCPUs (AMD EPYC)."]}